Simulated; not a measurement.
{"formula": "Cu2(PO4)F", "space_group": "C2/c", "property": "orbital make-up of the electronic states", "method": {"name": "r²SCAN, with Löwdin's projections of the states", "program": "our DFT code", "known_error": "In our tests on 61 crystals, our DFT code and VASP agreed within 0.05 eV on a centre and 1 point on a share nine times in ten, but another choice of orbitals often changes a share by 10 to 60% of itself, and typically moves a centre by 0.1 eV, or by 0.3 for an early metal's d and 0.7 for a metal's p."}, "notes": ["Our DFT code projects the states on free atoms' orbitals, made orthogonal by Löwdin's method, and our own script averages over energy, so counts and shares are approximate.", "A shell's centre is the mean energy of the middle 80% of its filled states, over all its element's atoms, and its marks are the means around their 10% and 90% points. Its count includes its share of the bonds, so a formally empty shell has one too.", "What a shell has below the lowest energy that is counted, as in the 2s bands of N, O and F, is left out, so its count can be short.", "Energies are from the valence-band top, and states are counted down to −12 eV. A shell may have gaps between its marks, so its centre is a mean and needn't be a level. Weight in a distant band can pull a mark far out, and the centre too.", "The shares of the highest filled and the lowest empty state are means over any states that are degenerate with them. Those within 0.3 eV can differ, since a flatter band nearby can outweigh that state.", "The rest of the states lies in shells that aren't named, such as most elements' outer s, or in no orbital, as between the atoms. Most metals' empty p shells aren't projected on, so their neighbours' counts and shares take in part of that weight.", "The remaining notes are on the crystal's structure and ground state.", "r²SCAN can choose the wrong magnetic order, or give one to a crystal that really has none."], "caution": "The crystal's structure or ground state is in some doubt; see the notes after the results.", "structure": {"cell": {"a": 12.71, "b": 6.179, "c": 10.051, "beta": 119.2}, "sites": [["Cu", "8f", 0.0618, 0.2422, 0.0026], ["Cu", "8f", 0.1524, 0.3832, 0.3489], ["P", "8f", 0.1717, 0.1082, 0.8013], ["O", "8f", 0.0769, 0.0738, 0.6349], ["O", "8f", 0.137, 0.3046, 0.8679], ["O", "8f", 0.1824, 0.0853, 0.402], ["O", "8f", 0.2041, 0.3466, 0.1889], ["F", "8f", 0.0256, 0.3794, 0.4042]], "relaxed_in": "r²SCAN", "starting_structure": "a measured one from the Crystallography Open Database"}, "values": {"filled_shells": {"Cu 3d": {"electrons_per_atom": 9.2, "centre_eV": -1.9, "lower_mark_eV": -4.7, "upper_mark_eV": -0.5}, "P 3p": {"electrons_per_atom": 1.0, "centre_eV": -6.17, "lower_mark_eV": -7.4, "upper_mark_eV": -2.7}, "O 2p": {"electrons_per_atom": 5.1, "centre_eV": -4.03, "lower_mark_eV": -7.5, "upper_mark_eV": -1.1}, "F 2p": {"electrons_per_atom": 5.7, "centre_eV": -3.95, "lower_mark_eV": -5.9, "upper_mark_eV": -1.4}}, "shares_within_0.3_eV_of_the_valence_band_top_percent": {"Cu 3d": 68, "O 2p": 20, "F 2p": 9, "the rest": 2}, "shares_within_0.3_eV_of_the_conduction_band_bottom_percent": {"Cu 3d": 71, "O 2p": 19, "F 2p": 5, "P 3p": 1, "the rest": 5}, "shares_of_the_highest_filled_state_percent": {"Cu 3d": 64, "O 2p": 23, "F 2p": 10, "the rest": 2}, "shares_of_the_lowest_empty_state_percent": {"Cu 3d": 75, "O 2p": 14, "F 2p": 5, "P 3p": 1, "the rest": 6}}, "ground_state": {"method": "r²SCAN", "program": "our DFT code", "energy_above_hull_meV_per_atom": 0, "magnetic_order": "antiferromagnetic"}, "notes_on_the_results": {"notes": ["The remaining notes are on the crystal's structure and ground state.", "Without a U, the gap in r²SCAN of a compound with moments on an open d shell can be several times too narrow."]}, "run_times": {"this_property": ["Our DFT code, r²SCAN single point with density of states (64 atoms, 36 k-points, 336-point k-mesh for the density of states, spin-polarised): 13 min on 16 vCPUs (AMD EPYC)."]}}